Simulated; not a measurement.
{"formula": "Mg5Ni6Ga", "space_group": "Immm", "property": "magnetic ground state among collinear orders", "method": {"name": "r²SCAN", "program": "dft", "known_error": "On metals of V to Ni other than oxides and halides in our tests, it told rightly whether a magnet has a net moment or is an antiferromagnet in 82 of 96, made strong magnets' net moments 14% too large on average, and gave moments to 13 of 22 that have no magnetic order. Its competing phases and elements may have used any of our builds. Put on one zero, their energies agreed within 0.13 meV per atom in nine of ten, but about one magnetic run in fifty ended in another state."}, "notes": ["The moments are spins alone, and a site's is that within a sphere whose radius is about 0.4 of its atom's shortest bond.", "A label such as Ni1 counts that element's sites, in the structure's order.", "The polarisation is averaged over about 0.1 eV.", "Moments that are too large can reverse the polarisation's sign, as they do in iron.", "In our tests r²SCAN made most magnetic metals' net moments too large, a few by over half. A weak moment can be several times too large, and even a large one may not be real."], "caution": "Some of these results are doubtful; see the notes after them.", "values": {"magnetic_order": "ferromagnetic", "kind_of_order_is_decided_in_this_method": true, "net_moment_μB_per_formula_unit": 1.63, "magnetisation_T": 0.12, "site_moments_μB": {"Ni1": 0.32, "Ni2": 0.33}, "spin_polarisation_at_fermi_level_percent": 4, "list_of_orders": [{"order": "parallel spins", "energy_meV_per_magnetic_atom": 0}, {"order": "no moments", "energy_meV_per_magnetic_atom": 4.0}]}, "structure": {"cell": {"a": 4.228, "b": 5.986, "c": 12.669}, "sites": [["Mg", "2a", 0, 0, 0], ["Mg", "4i", 0, 0, 0.3266], ["Mg", "4j", 0.5, 0, 0.1644], ["Ni", "4h", 0, 0.2288, 0.5], ["Ni", "8l", 0, 0.2615, 0.16], ["Ga", "2d", 0.5, 0, 0.5]], "relaxed_in": "r²SCAN", "starting_structure": "a calculated one from the Alexandria database"}, "ground_state": {"method": "r²SCAN", "program": "dft", "energy_above_hull_meV_per_atom": 68}, "notes_on_the_results": {"notes": ["By their coarse meshes of k-points, the list's energies can be several meV off.", "The crystal's relaxation began in space group C2/m with 12 atoms in the primitive cell, and ended within 0.03 Å of the higher symmetry of space group Immm.", "DFT often gives a metal weak moments that the real one lacks, so this one's may not be real.", "This is the lowest state found from 27 collinear starts. The list's distances and energies, per Ni, are from rougher runs with fewer k-points, on the structure relaxed from parallel spins. With the two compared states relaxed and with the full k-points, the best other state lies 7.8 meV per Ni higher."]}}